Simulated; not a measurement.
{"formula": "Cd4Se3S", "space_group": "Pmn2_1", "property": "electric field gradients and quadrupole couplings", "method": {"name": "r²SCAN+rVV10", "program": "dft", "known_error": "In our tests on 74 crystals, 83 quadrupole couplings of various elements lay typically 10% from the measured ones, and within 25% four times in five, though small ones can be far off."}, "notes": ["The gradients are for atoms at rest. Vzz is the tensor's principal value of largest size. A coupling is the size of eQVzz/h, for the isotope's tabulated quadrupole moment Q (Stone, IAEA, INDC(NDS)-0833, 2021). A site's number counts its element's sites in the structure's order.", "The remaining notes are on the crystal's structure and ground state.", "The gap in r²SCAN+rVV10 is typically 20 to 30% too narrow, by our tests."], "structure": {"cell": {"a": 8.544, "b": 7.399, "c": 6.966}, "sites": [["Cd", "2a", 0, 0.1551, 0], ["Cd", "2a", 0, 0.83, 0.4846], ["Cd", "4b", 0.2437, 0.6707, 0.0009], ["Se", "2a", 0, 0.1633, 0.6203], ["Se", "4b", 0.2491, 0.3324, 0.1211], ["S", "2a", 0, 0.8316, 0.1202]], "relaxed_in": "r²SCAN+rVV10", "starting_structure": "a calculated one from the Alexandria database"}, "values": {"sites": {"Cd1": {"Vzz_1e21_V_per_m2": -1.54, "asymmetry": 0.0}, "Cd2": {"Vzz_1e21_V_per_m2": -1.31, "asymmetry": 0.41}, "Cd3": {"Vzz_1e21_V_per_m2": -1.39, "asymmetry": 0.45}, "Se1": {"Vzz_1e21_V_per_m2": -1.27, "asymmetry": 0.76}, "Se2": {"Vzz_1e21_V_per_m2": -0.99, "asymmetry": 0.53}, "S": {"Vzz_1e21_V_per_m2": -0.185, "asymmetry": 0.34, "Vzz_axis": "at 52° to its shortest bond (to Cd)", "isotope": "33S", "quadrupole_coupling_size_MHz": 0.31, "highest_NQR_line_MHz": 0.158}}}, "ground_state": {"method": "r²SCAN+rVV10", "program": "dft", "energy_above_hull_meV_per_atom": 2, "magnetic_order": "none"}, "notes_on_the_results": {"notes": ["By Löwdin's projections, S's p orbital along the axis of Vzz holds 1.75 electrons, and the two across it 1.75 each on average. These counts move charge from anions to cations, so they compare only between sites with like neighbours, and to about 0.03 electron. In our tests an imbalance of under 0.2 electron followed the gradient poorly."]}, "run_times": {"this_property": ["r²SCAN+rVV10 single point with electric field gradients (16 atoms, 96 k-points): 16 s on 16 vCPUs (AMD EPYC).", "r²SCAN+rVV10 single point (16 atoms, 96 k-points): 25 s on 16 vCPUs (AMD EPYC).", "Together these used 11 vCPU-minutes."]}}